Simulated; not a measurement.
{"formula": "BaMnSnS4", "space_group": "Fdd2", "property": "band gap", "method": {"name": "HSE06, without phonons or spin–orbit coupling, but for the values that name the coupling", "program": "dft", "known_error": "In our tests on eight chalcogenides of divalent manganese, HSE06 missed the measured gap by 0.3 eV on average, and was about 1 eV too narrow in the one oxide."}, "notes": ["Excitations within a partly filled d shell can absorb light far below this gap.", "That is with the moments along c, and is only an estimate, since a magnet's band edges may be other states in the two methods.", "The remaining notes are on the crystal's structure and ground state.", "r²SCAN+rVV10 can choose the wrong magnetic order, or give one to a crystal that really has none."], "values": {"band_gap_eV": 3.17, "gap_type": "direct", "valence_top_at": "Γ", "conduction_bottom_at": "Γ", "least_direct_gap_eV": 3.17, "band_gap_with_spin_orbit_eV": 3.17}, "measured": ["Measured: band gap 1.9 eV (orthorhombic)."], "structure": {"cell": {"a": 21.501, "b": 21.819, "c": 12.91}, "sites": [["Ba", "8a", 0, 0, 0], ["Ba", "8a", 0, 0, 0.4995], ["Ba", "16b", 0.0005, 0.2479, 0.9996], ["Mn", "16b", 0.0735, 0.3745, 0.2865], ["Mn", "16b", 0.1118, 0.376, 0.7525], ["Sn", "16b", 0.0696, 0.1251, 0.2103], ["Sn", "16b", 0.1132, 0.1245, 0.7498], ["S", "16b", 0.0286, 0.1238, 0.8687], ["S", "16b", 0.0312, 0.3757, 0.6272], ["S", "16b", 0.0452, 0.3743, 0.1086], ["S", "16b", 0.0466, 0.1262, 0.3905], ["S", "16b", 0.1237, 0.041, 0.1298], ["S", "16b", 0.1239, 0.042, 0.6268], ["S", "16b", 0.1229, 0.2086, 0.6296], ["S", "16b", 0.1241, 0.2085, 0.1277]], "relaxed_in": "r²SCAN+rVV10", "starting_structure": "a measured one from the Crystallography Open Database"}, "ground_state": {"method": "r²SCAN+rVV10", "program": "dft", "energy_above_hull_meV_per_atom": 7, "band_gap_eV": 2.2, "band_gap_with_spin_orbit_eV": 2.21, "magnetic_order": "antiferromagnetic"}, "notes_on_the_results": {"notes": ["Spin–orbit coupling doesn't change the gap in r²SCAN+rVV10 on this structure, and so is taken not to change HSE06's."]}, "run_times": {"this_property": ["HSE06 single point with band energies (56 atoms, 4 k-points, bands at 2 k-points, spin-polarised): 2.2 min on 32 vCPUs (AMD EPYC)."]}}